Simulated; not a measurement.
{"formula": "C30H34O8", "space_group": "P-1", "property": "relaxed structure and formation energy", "method": {"name": "r²SCAN+rVV10", "program": "dft", "known_error": "On molecular and organic crystals with hydrogen in our tests, none with a Hubbard U, it put 14 formation energies 0.1 eV per atom below their measured enthalpies, and made volumes 5% too small, on average. Its competing phases and elements may have used any of our builds. Put on one zero, their energies agreed within 0.13 meV per atom in nine of ten, but about one magnetic run in fifty ended in another state."}, "notes": ["The hull is built from a list of measured and predicted phases of these elements, in the same method. Most of those were relaxed by a learned potential and then loosely by DFT, which in a few left the potential's cell as it was.", "The formation energy leaves out zero-point energy, which matters with so much hydrogen.", "The cohesive energy is relative to free atoms, and not to free molecules.", "An organic compound can lie far above the hull and still keep, since its bonds change only over high barriers.", "The groups are judged by their atoms' distances, and leave out bonds to metals.", "A label such as C1 counts that element's sites, in the structure's order.", "The formation energy is relative to graphite, H₂ molecules and O₂ molecules.", "Our list of phases has no other structure of this formula, so none was compared."], "caution": "Some of these results are doubtful; see the notes after them.", "structure": {"cell": {"a": 7.756, "b": 8.935, "c": 9.52, "alpha": 100.38, "beta": 107.19, "gamma": 94.4}, "sites": [["C", "2i", 0.0132, 0.0096, 0.1507], ["C", "2i", 0.0625, 0.8742, 0.9214], ["C", "2i", 0.0732, 0.8887, 0.0732], ["C", "2i", 0.0953, 0.9045, 0.3681], ["C", "2i", 0.1196, 0.7461, 0.8379], ["C", "2i", 0.18, 0.6226, 0.8928], ["C", "2i", 0.2241, 0.553, 0.4492], ["C", "2i", 0.2417, 0.4896, 0.822], ["C", "2i", 0.2542, 0.4626, 0.6739], ["C", "2i", 0.3013, 0.3765, 0.9062], ["C", "2i", 0.3161, 0.3323, 0.6134], ["C", "2i", 0.3573, 0.2963, 0.1384], ["C", "2i", 0.3659, 0.2458, 0.8476], ["C", "2i", 0.372, 0.225, 0.701], ["C", "2i", 0.4621, 0.9772, 0.7064], ["H", "2i", 0.0066, 0.7961, 0.3101], ["H", "2i", 0.0946, 0.9328, 0.4838], ["H", "2i", 0.1094, 0.7522, 0.7237], ["H", "2i", 0.13, 0.8012, 0.1303], ["H", "2i", 0.1378, 0.4502, 0.3737], ["H", "2i", 0.1846, 0.6191, 1.0071], ["H", "2i", 0.1801, 0.6533, 0.4072], ["H", "2i", 0.2351, 0.8948, 0.3681], ["H", "2i", 0.2771, 0.1831, 0.0891], ["H", "2i", 0.3388, 0.34, 0.2465], ["H", "2i", 0.318, 0.3086, 0.4986], ["H", "2i", 0.3665, 0.5481, 0.4551], ["H", "2i", 0.3387, 0.9336, 0.7279], ["H", "2i", 0.4103, 0.1628, 0.915], ["H", "2i", 0.4254, -0.0111, 0.1879], ["H", "2i", 0.5015, 0.2897, 0.1535], ["H", "2i", 0.4985, 0.8892, 0.6293], ["O", "2i", 0.0274, 0.0257, 0.2993], ["O", "2i", 0.2043, 0.5727, 0.5951], ["O", "2i", 0.2925, 0.4035, 0.0481], ["O", "2i", 0.4315, 0.1023, 0.6324]], "relaxed_in": "r²SCAN+rVV10", "before_relaxation": {"source": "a measured one from the Crystallography Open Database", "space_group": "P-1", "cell": {"a": 8.084, "b": 8.976, "c": 9.941, "alpha": 101.21, "beta": 105.72, "gamma": 93.07}, "sites": [["C", "2i", 0.0145, 0.0106, 0.1444], ["C", "2i", 0.0626, 0.8755, 0.9224], ["C", "2i", 0.075, 0.8902, 0.0676], ["C", "2i", 0.0936, 0.9086, 0.355], ["C", "2i", 0.1228, 0.7466, 0.84], ["C", "2i", 0.1777, 0.6243, 0.8884], ["C", "2i", 0.2206, 0.5496, 0.4609], ["C", "2i", 0.2433, 0.4894, 0.8193], ["C", "2i", 0.2593, 0.4617, 0.679], ["C", "2i", 0.2985, 0.3779, 0.8988], ["C", "2i", 0.3219, 0.3311, 0.621], ["C", "2i", 0.3465, 0.3038, 0.1241], ["C", "2i", 0.364, 0.2467, 0.8426], ["C", "2i", 0.3744, 0.2253, 0.7042], ["C", "2i", 0.4632, 0.9757, 0.705], ["H", "2i", 0.015, 0.809, 0.305], ["H", "2i", 0.094, 0.935, 0.452], ["H", "2i", 0.118, 0.7547, 0.7437], ["H", "2i", 0.126, 0.813, 0.1162], ["H", "2i", 0.155, 0.456, 0.401], ["H", "2i", 0.177, 0.616, 0.982], ["H", "2i", 0.177, 0.638, 0.428], ["H", "2i", 0.21, 0.896, 0.3518], ["H", "2i", 0.284, 0.203, 0.083], ["H", "2i", 0.328, 0.342, 0.211], ["H", "2i", 0.329, 0.3119, 0.5276], ["H", "2i", 0.341, 0.548, 0.461], ["H", "2i", 0.354, 0.939, 0.726], ["H", "2i", 0.402, 0.1757, 0.9012], ["H", "2i", 0.446, 0.001, 0.204], ["H", "2i", 0.47, 0.299, 0.1386], ["H", "2i", 0.494, 0.899, 0.643], ["O", "2i", 0.0288, 0.0285, 0.2877], ["O", "2i", 0.2096, 0.5722, 0.6036], ["O", "2i", 0.2842, 0.407, 0.0348], ["O", "2i", 0.4357, 0.1012, 0.6373]]}}, "values": {"formation_energy_eV_per_atom": -0.205, "energy_above_hull_meV_per_atom": 232, "cohesive_energy_eV_per_atom": 4.84, "band_gap_eV": 1.75, "gap_is_direct": false, "least_direct_gap_eV": 1.76, "density_g_per_cm3": 1.41, "volume_Å3_per_atom": 8.53, "magnetic_order": "none", "covalent_groups_of_non_metals_per_formula_unit": {"C30H34O8": 1}, "dimensions_of_bonding": 0, "is_polar": false, "nearest_neighbours_Å": {"C–H": 1.08, "C–O": 1.35, "C–C": 1.36}, "neighbours": {"C1, C9, C10 and C14": "1 O at 1.35 to 1.37 Å and 2 C at 1.39 to 1.42 Å", "C2 and C8": "3 C at 1.40 to 1.45 Å", "C3, C5, C6, C11 and C13": "1 H at 1.08 Å and 2 C at 1.36 to 1.45 Å (C–C–C 119 to 130°)", "C4, C7, C12 and C15": "3 H at 1.08 to 1.09 Å and 1 O at 1.42 Å", "H1, H2, H3, H4, H5, H6, H7, H8, H9, H10, H11, H12, H13, H14, H15, H16 and H17": "1 C at 1.08 to 1.09 Å", "O1, O2, O3 and O4": "2 C at 1.35 to 1.42 Å (116 to 118° apart)"}, "lowest_mixture_of_other_formulas": [{"formula": "C", "share_of_atoms": 0.354}, {"formula": "H2O", "space_group": "R-3", "share_of_atoms": 0.333, "formation_energy_eV_per_atom": -1.067, "structure_is_from": "the Materials Project"}, {"formula": "CH4", "space_group": "I-43m", "share_of_atoms": 0.312, "formation_energy_eV_per_atom": -0.258, "structure_is_from": "the Materials Project"}], "energy_above_that_mixture_meV_per_atom": 232}, "measured": ["Measured at 298 K: a = 8.084 Å, b = 8.976 Å, c = 9.941 Å, α = 101.21°, β = 105.72° and γ = 93.07° (Crystal Growth & Design, 2004; COD 4505441). The relaxed volume is 9.3% smaller. In the measured cell, the relaxed fractional coordinates put every atom but H within 0.18 Å of its measured place, and every H within 0.35 Å. A measured place of H is often rough, above all where it was found with X-rays, which hardly see H and put it too near the atom that it is bonded to."], "notes_on_the_results": {"notes": ["DFT reaches this structure both by itself and after a learned potential has taken the relaxation's first steps. No distortion of lower symmetry was looked for, except any that an order of spins or orbitals brings, so the crystal may be unstable against one.", "Its volume ends 9% smaller than in the measured structure from which it began. The calculation leaves out thermal and zero-point expansion.", "The strongest bonds, judged by their lengths, form separate C₃₀H₃₄O₈ groups, and the shortest contact between those is H–H at 2.02 Å. Between atoms other than H it is C–O at 3.17 Å.", "No moments survive from a start with parallel spins.", "The band gap is indirect, from Γ to the zone-boundary point k = (0, 0, 0.5). The least direct gap lies at the zone-boundary point k = (0, 0, 0.5). Here k is in the reciprocal axes of the conventional cell.", "In our tests on crystals of molecules, so narrow a gap in r²SCAN+rVV10 was typically 25 to 40% narrower than HSE06's, which may itself be too narrow."]}, "run_times": {"relaxation_and_ground_state": ["The learned potential PET-MAD, first guess at the structure, which DFT may not use (72 atoms): 46 s on 4 vCPUs (AMD EPYC).", "r²SCAN+rVV10 single point, 2 runs (72 atoms, 18 k-points, spin-polarised): 16 to 20 s each on 16 vCPUs (Intel Xeon).", "r²SCAN+rVV10 relaxation, 5 runs (72 atoms): from 11 s (18 k-points, 2 steps) to 42 s (75 k-points, 2 steps) on 16 vCPUs, summing to 2.1 min.", "r²SCAN+rVV10 single point with band energies, 2 runs (72 atoms, 18 k-points): 14 s (bands at 22 k-points) and 47 s (bands at 77 k-points) on 16 vCPUs (Intel Xeon).", "Together these used 62 vCPU-minutes."]}}